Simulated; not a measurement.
{"property": "XPS core-level shifts at a defect", "host": "zircon, ZrSiO₄", "formula": "ZrSiO4", "space_group": "I4_1/amd", "defect": "F on a site of O next to a vacancy of O", "symbol": "F_O–v_O(-1)", "charge": -1, "series": ["Core-level shifts of F in zircon, ZrSiO₄", "Core-level shifts of the host's atoms around a guest on a site of O next to a vacancy of O in zircon, ZrSiO₄"], "method": "Every value is calculated by DFT, and not measured, in the plane-wave PAW program VASP 6.6.1. The cell has 180 sites, on a lattice from r²SCAN in our DFT code, with one mean-value k-point, a cutoff of 410 eV and the PAW files F, O, Si_GW and Zr_sv. The start is the lowest state of this charge in an earlier search of many sites, shapes and spins, in r²SCAN and HSE06. Its relaxation is in the meta-GGA r²SCAN, as a closed shell. That state's bonds, charges and core levels are used to choose at most three atoms, within 5.5 Å of the defect. On that structure, r²SCAN, the screened hybrid HSE06 and the GGA PBEsol give each one's binding energy as the difference of two total energies (ΔSCF), without and with a whole core hole. Its electron leaves the cell, the valence electrons relax, and the atoms and the other core electrons are held. The hole has no spin, and there is no spin–orbit coupling. Such an energy holds a constant of the PAW file, so only its shift is given, from a reference in the same supercell. Our own code aligns each cell with the perfect one by its far atoms' core levels, and takes out the potential of a charged defect's images, as Kumagai and Oba's point charges (Phys. Rev. B 89, 195205) in the crystal's calculated static permittivity. Bader charges are from critic2, with the smooth valence density summed in the whole density's basins, so they can differ from all-electron ones. The warm-ups start from neutral atoms' density, which in a charged cell draws a harmless warning from VASP's mixer (BRMIX).", "definitions": "A positive shift is to a higher binding energy. It's that between two peaks of one sample, with one Fermi level, in the limit of few defects. A defect that moves the Fermi level also moves all the peaks together, which isn't counted. A charged defect's own potential is counted, with no screening by free carriers or by a nearby defect of the other sign. The initial-state part is from the Kohn–Sham core level in the ground state, and the screening part is the rest, which is negative where the electrons screen the hole better than at the reference. The final state is the one that an SCF with a closed shell reached, and there are no satellites, widths or intensities. Few atoms lie beside a dilute defect, so a shift doesn't show that its peak could be seen. A small v is a vacancy.", "lab_check": "This method missed its lab check, whose mark was a mean miss of 25%. On 36 shifts of a host's atom with one or two known bonds changed, r²SCAN's mean miss was 0.63 eV, or 56% of the measured shifts' mean size (59% in HSE06 and 52% in PBEsol). Of the 34 that were measured at 0.3 eV or more, it gave 33 the right sign and 1 almost no shift, but it gave the smaller shift of Si–H in silicon the wrong sign. All are lines of O, C, Si, Ge or As, so no metal's line was checked, and none was measured at a lone defect in a bulk crystal. They are of the same bond at a surface, at an interface or in a film, where its strain, screening and charge differ. Our shift was too large in 13 of the 14 where our defect was charged (mostly O–H), and too small in 15 of the 22 where it was neutral. On 6 shifts between two forms of a guest, mostly in heavily doped or implanted samples, r²SCAN's mean miss was 2.55 eV (89%), with every sign right. Most of that miss is from two shifts in SiO₂ between forms of opposite charge, which it made about 2.5 times too large.", "known_error": "In our tests in r²SCAN, a cell about twice as large moved 35 shifts at 16 charged defects by a mean 0.02 eV (1.5% of their mean size) and at most 0.08, and 12 shifts at 6 neutral ones by a mean 0.04 eV (6%) and at most 0.15, at a deep defect in silicon. A cutoff of 600 eV with harder PAW files for the light elements moved 20 shifts by a mean 0.01 eV (0.7%). Like atoms' core levels in the perfect cells differ by up to 0.04 eV, and mostly by under 0.01, so a shift of under 0.1 eV means little. Searching 61 defects again, with three times the random moves, found a lower state at 7 of their 183 stable charges (4%).", "lines": [{"line": "F 1s", "atom": "F1", "which": "the defect's own F", "neighbours_in_r²SCAN": "2 Zr at 2.09 to 2.28 Å, 1 O at 2.42 Å and 1 Si at 2.42 Å", "Bader_charge_in_r²SCAN_e": -0.79, "against": "the line of F_O(+1) in the same crystal", "shift_eV": {"r²SCAN": -3.54, "HSE06": -3.58, "PBEsol": -3.34}, "agreement_between_methods": "The three methods agree on the sign. They span 0.24 eV, or 7% of their mean size.", "parts_in_r²SCAN_eV": {"initial_state": -2.82, "screening": -0.72}, "alignment_and_images_included_in_r²SCAN_eV": -0.52, "reference_sites_in_r²SCAN": [{"neighbours": "1 Si at 1.68 Å and 2 Zr at 2.31 to 2.53 Å", "Bader_charge_e": -0.87}]}, {"line": "Zr 3d", "atom": "Zr5", "which": "the Zr whose bonds the defect changes most, or one of several such, which is on or near a site of its own, 2.3 Å from the nearest part of the defect", "neighbours_in_r²SCAN": "6 O at 2.12 to 2.30 Å and 1 F at 2.28 Å", "Bader_charge_in_r²SCAN_e": 2.52, "against": "the line of Zr in the perfect crystal", "note": "With the hole the far atoms feel only part of the charge that they do of a hole in the perfect crystal (66% in r²SCAN, 62% in HSE06 and 68% in PBEsol). So some charge may have fallen towards that hole, or another final state may lie close by, and this shift is less sure.", "shift_eV": {"r²SCAN": -1.6, "HSE06": -1.77, "PBEsol": -1.39}, "agreement_between_methods": "The three methods agree on the sign. They span 0.38 eV, or 24% of their mean size.", "parts_in_r²SCAN_eV": {"initial_state": -0.76, "screening": -0.84}, "alignment_and_images_included_in_r²SCAN_eV": -0.26, "reference_sites_in_r²SCAN": [{"neighbours": "8 O at 2.13 to 2.28 Å", "Bader_charge_e": 2.75}]}, {"line": "O 1s", "atom": "O20", "which": "of the O at and around the defect, the one with the largest initial-state shift, which is on or near a site of its own, 4.2 Å from the nearest part of the defect", "neighbours_in_r²SCAN": "1 Si at 1.60 Å and 2 Zr at 2.04 to 2.70 Å", "Bader_charge_in_r²SCAN_e": -1.49, "against": "the line of O in the perfect crystal", "shift_eV": {"r²SCAN": -0.88, "HSE06": -0.93, "PBEsol": -0.86}, "agreement_between_methods": "The three methods agree on the sign. They span 0.07 eV, or 8% of their mean size.", "parts_in_r²SCAN_eV": {"initial_state": -0.84, "screening": -0.04}, "alignment_and_images_included_in_r²SCAN_eV": -0.23, "reference_sites_in_r²SCAN": [{"neighbours": "1 Si at 1.62 Å and 2 Zr at 2.13 to 2.28 Å", "Bader_charge_e": -1.48}]}], "structure_in_r²SCAN": {"shape": "One F lies on a 3-fold site of O, with 2 Zr at 2.09 to 2.28 Å, 1 O at 2.42 Å and 1 Si at 2.42 Å. A 3-fold site of O is empty, 2.54 Å from the F. Of the host's other atoms, these have drawn together: Si–Zr from 3.63 to 2.67 Å.", "largest_force_eV_per_Å": 0.03, "triplet_above_the_closed_shell_at_this_structure_and_k_point_eV": 0.53, "nearest_and_most_shifted_atoms": {"columns": "atom, x, y and z (Å from the defect's middle), Bader charge (e), and initial-state shift (eV; F 1s, O 1s, Si 2p and Zr 3d) from its own site in the perfect crystal, or for one of the defect's own atoms from its reference", "rows": ["F1 -1.271 0.000 0.024 -0.79 -2.82", "Si2 0.848 -0.002 -1.137 +1.12 -1.18", "Zr3 3.140 0.000 0.231 +2.37 -1.05", "Zr4 -3.323 -0.001 0.420 +2.75 -0.15", "Zr5 0.041 0.002 1.883 +2.52 -0.76", "O6 -2.066 0.004 2.313 -1.49 -0.28", "O7 2.147 0.001 2.276 -1.51 -0.23", "O8 0.202 1.210 -2.122 -1.46 -0.39", "O9 0.205 -1.215 -2.122 -1.46 -0.40", "O10 -3.268 1.214 -1.502 -1.48 -0.19", "O11 -3.272 -1.219 -1.500 -1.48 -0.19", "O12 0.049 -2.077 1.452 -1.49 -0.16", "O13 0.049 2.078 1.454 -1.49 -0.17", "O14 -3.265 2.092 0.827 -1.49 -0.17", "O15 -3.265 -2.092 0.833 -1.49 -0.17", "O16 3.308 2.077 0.789 -1.49 -0.22", "O17 3.578 -1.299 -1.614 -1.50 -0.41", "O18 3.579 1.300 -1.614 -1.50 -0.41", "O19 5.418 -0.002 0.016 -1.49 -0.60", "O20 4.664 0.002 2.460 -1.49 -0.84", "O21 4.571 0.001 -3.706 -1.46 -0.41"]}, "references": {"F_O(+1)": "One F lies on a 3-fold site of O, with 1 Si at 1.68 Å and 2 Zr at 2.31 to 2.53 Å."}, "primitive_cell_Å": ["3.3114 3.3114 2.9940", "-3.3114 -3.3114 2.9940", "3.3114 -3.3114 -2.9940"], "supercell_matrix": [[-3, -2, -2], [2, 0, -1], [0, -1, 2]], "nearest_image_Å": 13.8}, "run_times": ["r²SCAN relaxation in VASP, with core levels and a triplet's single point, 2 runs (179 to 180 atoms): 1,599 to 1,967 s each on 16 vCPUs (AMD EPYC, Intel Xeon).", "r²SCAN relaxation of the perfect cell in VASP, with core levels (180 atoms): 726 s on 16 vCPUs (AMD EPYC).", "r²SCAN single point in VASP, and its Bader charges in critic2, 3 runs (179 to 180 atoms): 317 to 486 s each on 16 vCPUs (AMD EPYC, Intel Xeon).", "r²SCAN single points without a core hole and with each, in VASP, from a semilocal warm-up, 4 runs (179 to 180 atoms): 768 to 1,513 s each on 16 vCPUs (AMD EPYC).", "HSE06 single point without a core hole, in VASP, from a semilocal warm-up, 3 runs (179 to 180 atoms): 1,460 to 1,639 s each on 16 vCPUs (AMD EPYC, Intel Xeon).", "HSE06 single point with a core hole, in VASP, from a semilocal warm-up, 6 runs (179 to 180 atoms): 1,510 to 2,565 s each on 16 vCPUs (AMD EPYC).", "PBEsol single points without a core hole and with each, in VASP, from a semilocal warm-up, 4 runs (179 to 180 atoms): 422 to 1,698 s each on 16 vCPUs (AMD EPYC).", "PBEsol single point without a core hole, in VASP, from a semilocal warm-up (180 atoms): 254 s on 16 vCPUs (AMD EPYC)."]}